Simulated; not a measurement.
{"formula": "K2CuNiO4", "space_group": "Fdd2", "property": "magnetic ground state among collinear orders", "method": {"name": "r²SCAN+U (U = 3 eV on Cu and 2.4 eV on Ni)", "program": "dft", "known_error": "On oxides and halides with a U in our tests, it told rightly whether a magnet has a net moment or is an antiferromagnet in 158 of 184, missed measured ordered moments by 0.3 μB on average, and gave an order to 10 of 11 that really have none. Its competing phases and elements may have used any of our builds. Put on one zero, their energies agreed within 0.13 meV per atom in nine of ten, but about one magnetic run in fifty ended in another state."}, "notes": ["The moments are spins alone, and a site's is that within a sphere whose radius is about 0.4 of its atom's shortest bond.", "A label such as O2 counts that element's sites, in the structure's order.", "In our tests on oxides, the gap in r²SCAN with a U missed measured ones by 0.5 eV on average, and was about as often too wide as too narrow.", "With a U, an order of the d orbitals can distort a crystal far more than it really does."], "caution": "Some of these results are doubtful; see the notes after them.", "structure": {"cell": {"a": 5.364, "b": 13.085, "c": 17.861}, "sites": [["K", "8a", 0, 0, 0], ["K", "8a", 0, 0, 0.3392], ["Cu", "8a", 0, 0, 0.1691], ["Ni", "8a", 0, 0, 0.6677], ["O", "16b", 0.0045, 0.3417, 0.9222], ["O", "16b", 0.0047, 0.3448, 0.4153]], "relaxed_in": "r²SCAN+U (U = 3 eV on Cu and 2.4 eV on Ni)", "starting_structure": "a calculated one from the Alexandria database"}, "values": {"magnetic_order": "antiferromagnetic", "kind_of_order_is_decided_in_this_method": true, "net_moment_μB_per_formula_unit": 0.0, "site_moments_μB": {"Ni": [0.87, -0.87], "O2": [0.05, -0.05], "O1": [0.07, -0.07]}, "list_of_orders": [{"order": "spins opposed in all of the Ni–Ni pairs at 5.36 Å, half at 5.70 Å and half at 7.07 Å", "energy_meV_per_magnetic_atom": -1.3}, {"order": "the ground state's order (spins opposed in all of the Ni–Ni pairs at 5.36 Å, 1/4 at 5.70 Å and half at 7.07 Å)", "energy_meV_per_magnetic_atom": -1.3}, {"order": "spins opposed in all of the Ni–Ni pairs at 5.36 Å, 3/4 at 5.70 Å and half at 7.07 Å", "energy_meV_per_magnetic_atom": -1.3}, {"order": "spins opposed in none of the Ni–Ni pairs at 5.36 Å, half at 5.70 Å and all at 7.07 Å", "energy_meV_per_magnetic_atom": 0.0}, {"order": "parallel spins", "energy_meV_per_magnetic_atom": 0}]}, "ground_state": {"method": "r²SCAN+U", "program": "dft", "energy_above_hull_meV_per_atom": 134}, "notes_on_the_results": {"notes": ["By their coarse meshes of k-points, the list's energies can be several meV off.", "The crystal's structure is within 0.1 Å of space group Fddd.", "The crystal's relaxation began in space group Fddd with 16 atoms in the primitive cell, and didn't keep that symmetry.", "Spins are opposed in all of the Ni–Ni pairs at 5.36 Å and in 1/4 at 5.70 Å. The spins form (1 1 −1) layers 1.2 to 3.6 Å apart, two up and two down.", "This is the lowest state found from 14 collinear starts. The list's distances and energies, per Ni, are from rougher runs with fewer k-points, on the structure relaxed from parallel spins. With the full k-points, and relaxed only where that promised a gain, this state lies 1.3 meV per Ni below parallel spins. Relaxing this order promised next to no gain, so its structure is the one to which the parallel start relaxed. The list leaves out further states, from 0.0 up.", "The electrons with a U may settle in several states, and this is the lowest that a search found in this cell. The orbitals with a U have less symmetry than the starting structure, and the atoms were free to follow. A run that starts from free atoms' orbitals, with high parallel spins, ends instead in another insulating state. That lies 13 meV per atom above the lowest state that a search of the orbitals finds, with both on a starting guess that a learned potential had relaxed and DFT hadn't."]}}